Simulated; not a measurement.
{"formula": "Zn4InGaO7", "space_group": "P6_3/mmc", "property": "lattice thermal conductivity", "of": {"temperature_K": 300}, "method": {"name": "the phonons' Boltzmann equation with three-phonon, four-phonon and isotope scattering, and wave-like tunnelling between branches, on forces from r²SCAN", "program": "The DFT code, phono3py 4.13 and FourPhonon 1.3, with our own scripts for the force constants", "known_error": "In our test of r²SCAN near 300 K on 44 crystals that are bonded in three dimensions, it lay typically 13% above single crystals' measured values and 50% above polycrystals', and one in ten was off by a factor of 2."}, "notes": ["The crystal is taken as perfectly ordered, and any mixing of its elements on one kind of site, as in a solid solution, would usually lower the conductivity, and greatly if their masses differ widely.", "The conductivity is a mean over directions, for the perfect lattice as it is at 0 K, whether or not that survives to this temperature.", "The force constants were fitted to the forces in 46 randomly displaced supercells, with Born charges found by perturbation theory with r²SCAN.", "The strongest bonds set the cubic forces' share, which says little of a loosely held atom.", "The carriers' medians are weighted by the heat that each mode carries, and that of the free path needn't be the product of the other two. These medians follow whichever modes still carry the heat, so more scattering can raise them.", "Branches are counted from the lowest at each wavevector.", "The phonons' mesh has 243 wavevectors, and a listed mode's share of the heat is that of all its equivalent wavevectors together. The modes nearest Γ also stand for the longer waves that the mesh misses, so their shares, and those of the lowest frequencies, depend on the mesh.", "Tunnelling between branches is in the conductivity, and is left out of the shares of the heat and of the medians. Tunnelling isn't calculated again for any figure in grains, with one isotope or without four-phonon scattering.", "The grains' walls are taken to scatter every phonon.", "Wavevectors q are in the reciprocal axes of the conventional cell.", "The remaining notes are on the crystal's structure and ground state.", "The gap of an oxide of Zn, Cd, In or tetravalent Sn in r²SCAN is often half the real one."], "structure": {"cell": {"a": 3.279, "c": 32.831}, "sites": [["Zn", "4e", 0, 0, 0.1713], ["Zn", "4f", "1/3", "2/3", 0.0928], ["In", "2a", 0, 0, 0], ["Ga", "2c", "1/3", "2/3", 0.25], ["O", "2b", 0, 0, 0.25], ["O", "4e", 0, 0, 0.1114], ["O", "4f", "1/3", "2/3", 0.0331], ["O", "4f", "1/3", "2/3", 0.19]], "relaxed_in": "r²SCAN", "starting_structure": "a calculated one from the Materials Project"}, "values": {"conductivity_W_per_m_K": 23, "conductivity_by_axis_W_per_m_K": {"a": 28, "b": 28, "c": 15}, "isotopically_pure_conductivity_W_per_m_K": 25, "conductivity_in_100_nm_grains_W_per_m_K": 12, "lattice_thermal_diffusivity_mm2_per_s": 8.4, "isochoric_heat_capacity_MJ_per_m3_K": 2.78, "heat_carriers": {"median_free_path_nm": 120, "median_speed_km_per_s": 2.6, "median_lifetime_ps": 33, "percent_of_heat_capacity_that_carries_half_the_heat": 1.2}, "frequency_below_which_heat_is_carried_cm-1": {"50%": 81, "90%": 166}, "percent_of_heat_by_frequency_cm-1": {"0 to 50": 31, "50 to 75": 12, "75 to 100": 28, "100 to 125": 9, "125 to 150": 7, "150 to 175": 4, "175 to 200": 3, "200 to 225": 2, "over 225": 4}, "percent_of_heat_by_branch": {"1": 11, "2": 11, "3": 8, "4": 7, "5": 5, "6": 3, "7 to 78": 54}, "modes_that_carry_the_most_heat": [{"branch": 11, "at": "q = (1/9, 0, 1/3)", "equivalent_wavevectors": 12, "frequency_cm-1": 83, "speed_km_per_s": 5.1, "lifetime_ps": 33, "percent_of_heat": 6.2}, {"branch": 1, "at": "q = (1/9, 0, 1/3)", "equivalent_wavevectors": 12, "frequency_cm-1": 38, "speed_km_per_s": 2.5, "lifetime_ps": 130, "percent_of_heat": 5.6}, {"branch": 12, "at": "q = (1/9, 0, 0)", "equivalent_wavevectors": 6, "frequency_cm-1": 81, "speed_km_per_s": 5.5, "lifetime_ps": 42, "percent_of_heat": 5.0}, {"branch": 2, "at": "q = (1/9, 0, 1/3)", "equivalent_wavevectors": 12, "frequency_cm-1": 38, "speed_km_per_s": 3.2, "lifetime_ps": 69, "percent_of_heat": 4.8}, {"branch": 2, "at": "q = (1/9, 0, 0)", "equivalent_wavevectors": 6, "frequency_cm-1": 36, "speed_km_per_s": 2.5, "lifetime_ps": 140, "percent_of_heat": 3.4}, {"branch": 10, "at": "q = (0, 0, 1/3)", "equivalent_wavevectors": 2, "frequency_cm-1": 44, "speed_km_per_s": 6.4, "lifetime_ps": 140, "percent_of_heat": 3.0}, {"branch": 1, "at": "q = (1/9, 0, 0)", "equivalent_wavevectors": 6, "frequency_cm-1": 35, "speed_km_per_s": 3.1, "lifetime_ps": 74, "percent_of_heat": 2.8}, {"branch": 15, "at": "q = (1/9, 0, 1/3)", "equivalent_wavevectors": 12, "frequency_cm-1": 88, "speed_km_per_s": 5.0, "lifetime_ps": 26, "percent_of_heat": 2.0}], "heat_capacity_weighted_anharmonic_linewidth_percent_of_frequency": 1.2, "cubic_forces_at_classical_thermal_displacements_percent_of_harmonic": 18, "four_phonon_percent_of_heat_carrying_phonons_scattering": 8, "tunnelling_percent_of_conductivity": 1}, "ground_state": {"method": "r²SCAN", "program": "dft", "energy_above_hull_meV_per_atom": 13, "magnetic_order": "none"}, "notes_on_the_results": {"notes": ["The conductivity would be 9% higher without four-phonon scattering, and 1% lower in the relaxation-time approximation.", "Our own correction for the longest sound waves, which phono3py's mesh samples poorly, gives 4% of the conductivity.", "A separate calculation of its harmonic spectrum, by frozen waves, found no imaginary mode at its own wavevectors."]}, "run_times": {"this_property": ["Drawing of randomly displaced supercells: 2 s on 4 vCPUs (AMD EPYC).", "r²SCAN single point, 50 runs: from 17 s (78 atoms, 9 k-points) to 3.1 min (130 atoms, 12 k-points) on 16 vCPUs, summing to 53 min.", "r²SCAN DFPT permittivity and Born charges with their ground state (26 atoms, 64 k-points, 800-point k-mesh for the field's response in a reduced basis): 4.6 min on 16 vCPUs (AMD EPYC).", "phono3py and FourPhonon, phonon Boltzmann transport with three-phonon scattering and randomly sampled four-phonon processes, after a fit of force constants to given forces (26 atoms, 243 three-phonon q-points): 8.9 min on 16 vCPUs (AMD EPYC).", "Together these used 18 vCPU-hours."]}}